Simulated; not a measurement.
{"formula": "CaIr4As12", "space_group": "Im-3", "property": "Mössbauer parameters", "of": {"nucleus": "193Ir"}, "method": {"name": "r²SCAN", "program": "dft", "known_error": "These runs use's own PAW data, which differ from the ground state's."}, "notes": ["Spin–orbit coupling is left out, which can move the gradients at and beside Ir. In our tests it moved some heavy elements' by next to nothing, and Bi's in Bi₂Se₃ by over half."], "values": {"sites": {"Ir": {"isomer_shift_mm_per_s": -0.26, "quadrupole_splitting_mm_per_s": -0.13, "Vzz_1e21_V_per_m2": -0.81, "asymmetry": 0, "Vzz_axis": "along ⟨111⟩"}}}, "structure": {"cell": {"a": 8.6}, "sites": [["Ca", "2a", 0, 0, 0], ["Ir", "8c", 0.25, 0.25, 0.25], ["As", "24g", 0, 0.1449, 0.3452]], "relaxed_in": "r²SCAN", "starting_structure": "a calculated one from the Alexandria database"}, "ground_state": {"method": "r²SCAN", "program": "dft", "energy_above_hull_meV_per_atom": 76, "magnetic_order": "none"}, "notes_on_the_results": {"notes": ["The parameters are for atoms at rest. Velocities are for the γ ray of 73 keV. The splitting has the sign of eQVzz, for the ground level's tabulated quadrupole moment Q of +751 mb (Stone, IAEA, INDC(NDS)-0833, 2021).", "By Löwdin's projections in the DFT code, Ir's d orbitals hold 7.99 electrons, and dxy + dx²−y² − (dxz + dyz)/2 − dz² is −0.06, with z along the axis of Vzz. These counts move charge from anions to cations, so they compare only between sites with like neighbours, and to about 0.03 electron. A positive imbalance makes Vzz more positive, but uneven p orbitals, which aren't counted, often outweigh it.", "The isomer shift is against Ir metal, from the density at the nucleus by a straight line that is fitted to the measured shifts of 7 sites. So few sites make the known error itself unsure, and five of them are complex ions, which we calculated in salts of our own choice."]}, "run_times": {"this_property": ["r²SCAN single point with electric field gradients (17 atoms, 9×9×9 k-mesh): 34 s on 4 vCPUs (Intel Xeon).", "r²SCAN single point with electric field gradients on a coarser k-mesh as a check (17 atoms, 256 k-points): 50 s on 4 vCPUs (Intel Xeon).", "r²SCAN single point (17 atoms, 256 k-points): 43 s on 4 vCPUs (Intel Xeon).", "Together these used 8.5 vCPU-minutes."]}}